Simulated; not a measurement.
{"formula": "Ag(C4H4N2)(NO2)", "space_group": "C2/c", "property": "Seebeck coefficient against doping and temperature", "of": {"carriers": "electrons"}, "method": {"name": "Boltzmann equation at a constant relaxation time, on HSE06's bands with spin–orbit coupling, as our own script fitted them to its levels and r²SCAN's", "program": "The DFT code and BoltzTraP2 26.3.1", "known_error": "In our only tests with gaps over 1 eV in r²SCAN, on three oxides and TiCoSb, whose gaps reach 2.2 eV, it fell short of all 14 measured coefficients, typically by a third."}, "notes": ["BoltzTraP2 interpolated the bands from 159 k-points that symmetry leaves distinct, and misses further points near the edges by about 2 meV.", "Each mass is that of one parabolic band with as many electrons and the same conductivity or Seebeck coefficient.", "The values without an axis are for grains of all orientations side by side. In so low a symmetry the axes are the conductivity's principal ones, which are found anew at each doping and temperature.", "While one sign of carrier conducts, the coefficient depends on how the relaxation time changes with energy, and not on its length. The second set of values has scattering in proportion to the density of states, which in doped crystals missed measurements by more, nearly always falling short, and sometimes had the wrong sign.", "Doping only moves the Fermi level in the static crystal's bands, which is crude at 10²¹ per cm³. Phonon drag and polarons are left out, and whether the crystal can be so doped or so heated isn't calculated.", "The remaining notes are on the crystal's structure and ground state.", "Another structure of this formula may hold other molecules, as an isomer does, and then isn't a form of the same compound.", "r²SCAN+rVV10 puts Cu's and Ag's filled d levels too high, so such a compound's gap is typically 0.6 to 1.1 eV too narrow, and can close."], "caution": "Some of these results are doubtful; see the notes after them.", "values": {"net_doping_per_cm3": [1e+18, 1e+19, 1e+20, 1e+21], "seebeck_coefficient_microvolt_per_K": {"300 K": [-537, -340, -161, -72], "600 K": [-653, -456, -266, -120], "900 K": [-720, -522, -327, -151]}, "seebeck_coefficient_with_scattering_by_density_of_states_microvolt_per_K": {"300 K": [-475, -279, -104, 12], "600 K": [-569, -371, -179, -27], "900 K": [-632, -434, -239, -68]}, "seebeck_coefficient_by_axis_microvolt_per_K": {"best conducting": {"300 K": [-540, -344, -164, -63], "600 K": [-649, -451, -260, -102], "900 K": [-705, -507, -311, -129]}, "second": {"300 K": [-538, -342, -163, -89], "600 K": [-666, -469, -280, -138], "900 K": [-737, -539, -344, -166]}, "third": {"300 K": [-529, -333, -152, -67], "600 K": [-646, -448, -260, -124], "900 K": [-724, -527, -333, -165]}}, "conductivity_over_relaxation_time_1e18_per_ohm_m_s": {"300 K": [0.019, 0.19, 1.8, 12], "600 K": [0.015, 0.15, 1.4, 11], "900 K": [0.011, 0.11, 1.1, 8.8]}, "conductivity_over_relaxation_time_by_axis_1e18_per_ohm_m_s": {"best conducting": {"300 K": [0.025, 0.25, 2.4, 17], "600 K": [0.02, 0.2, 1.9, 14], "900 K": [0.014, 0.14, 1.4, 11]}, "second": {"300 K": [0.017, 0.17, 1.6, 12], "600 K": [0.014, 0.14, 1.3, 11], "900 K": [0.011, 0.11, 1.1, 9.5]}, "third": {"300 K": [0.015, 0.15, 1.3, 7.9], "600 K": [0.011, 0.11, 1.0, 7.2], "900 K": [0.0081, 0.081, 0.78, 6.4]}}, "fermi_level_above_the_conduction_band_bottom_eV": {"300 K": [-0.1, -0.04, 0.04, 0.18], "600 K": [-0.26, -0.14, -0.01, 0.15], "900 K": [-0.46, -0.28, -0.1, 0.11]}, "conductivity_mass_in_electron_masses": {"300 K": [1.5, 1.5, 1.6, 2.3], "600 K": [1.9, 1.9, 2.0, 2.7], "900 K": [2.5, 2.5, 2.6, 3.2]}, "seebeck_mass_in_electron_masses": {"300 K": [1.4, 1.4, 1.5, 2.5], "600 K": [1.7, 1.7, 1.8, 2.2], "900 K": [1.9, 1.9, 2.0, 2.1]}, "highest_power_factor_over_relaxation_time_1e10_W_per_m_K2_s": {"300 K": 6.3, "600 K": 15, "900 K": 20}, "doping_at_that_power_factor_per_cm3": {"300 K": 1e+21, "600 K": 8e+20, "900 K": 8e+20}, "seebeck_coefficient_at_that_power_factor_microvolt_per_K": {"300 K": -72, "600 K": -132, "900 K": -170}, "with_a_coefficient_of_at_least_100_microvolt_per_K": {"highest_power_factor_over_relaxation_time_1e10_W_per_m_K2_s": {"300 K": 4.8}, "doping_at_that_power_factor_per_cm3": {"300 K": 3e+20}, "seebeck_coefficient_at_that_power_factor_microvolt_per_K": {"300 K": -101}}, "gap_of_these_bands_eV": 2.88}, "structure": {"cell": {"a": 12.072, "b": 7.891, "c": 6.026, "beta": 96.54}, "sites": [["Ag", "4e", 0, 0.035, 0.25], ["C", "8f", 0.1676, 0.335, 0.3814], ["C", "8f", 0.242, 0.0815, 0.5049], ["O", "8f", 0.0736, 0.2503, 0.8648], ["N", "4e", 0, 0.6651, 0.25], ["N", "8f", 0.1598, 0.1663, 0.3865], ["H", "8f", 0.101, 0.4051, 0.2865], ["H", "8f", 0.2359, 0.0554, 0.0088]], "relaxed_in": "r²SCAN+rVV10", "starting_structure": "a measured one from the Crystallography Open Database"}, "ground_state": {"method": "r²SCAN+rVV10", "program": "dft", "energy_above_hull_meV_per_atom": 469, "magnetic_order": "none"}, "notes_on_the_results": {"notes": ["The bands are r²SCAN's, corrected by a fit to HSE06's own levels at 38 k-points. Near the edges the fit misses a point that is left out of it by about 5 meV, on average.", "The bands have a gap of 2.88 eV, against a gap of 1.69 eV in r²SCAN with spin–orbit coupling.", "Within 0.3 eV of their bottom, the conduction bands have minima at the zone-boundary point k = (1, 0, 0) (one valley). Here k is in the reciprocal axes of the conventional cell. Valleys with a barrier of under 15 meV between them count as one.", "The highest power factor is sought among the dopings of 10¹⁷ to 10²¹ per cm³ that give the coefficient the carriers' own sign, and leave the Fermi level within 0.5 eV of the gap. At 300 K it is still rising at one of those limits. At 300 K its coefficient is under 100 μV/K in size, so the carriers' own conduction of heat would leave a poor thermoelectric.", "The remaining notes are on the crystal's structure and ground state.", "Its volume ends 7% smaller than in the measured structure from which it began.", "Another structure of this formula, a measured one (COD 7201960) in space group Pca2_1, lies 219 meV per atom below the crystal."]}, "run_times": {"this_property": ["r²SCAN single point (28 atoms, 32 k-points): 11 s on 4 vCPUs (AMD EPYC).", "r²SCAN single point (28 atoms, 126 k-points): 10 s on 16 vCPUs (AMD EPYC).", "r²SCAN single point with band energies (28 atoms, 32 k-points, bands at 79 k-points): 12 s on 16 vCPUs (AMD EPYC).", "r²SCAN single point with band energies (28 atoms, 32 k-points, bands at 5 k-points): 11 s on 4 vCPUs (AMD EPYC).", "r²SCAN+SOC single point with band energies, 5 runs (28 atoms, 32 k-points): from 12 s (bands at 8 k-points) to 34 s (bands at 64 k-points) on 16 vCPUs (AMD EPYC), summing to 1.8 min.", "Gaussian-process model of a hybrid's correction to the bands, 3 runs: 1 s each on 4 vCPUs (Intel Xeon), summing to 3 s.", "HSE06+SOC single point with band energies, 2 runs (28 atoms, 18 k-points, light settings): 2.1 min (bands at 12 k-points) and 2.4 min (bands at 18 k-points) on 16 vCPUs (AMD EPYC).", "BoltzTraP2, band interpolation and Boltzmann transport (28 atoms, 7 bands, 159 irreducible k-points): 3 s on 4 vCPUs (Intel Xeon).", "BoltzTraP2, band interpolation and search for valleys (28 atoms, 7 bands, 159 irreducible k-points): 2 s on 4 vCPUs (Intel Xeon).", "Together these used 1.8 vCPU-hours."]}}